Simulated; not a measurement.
{"formula": "NiIr3Si2", "space_group": "Pmc2_1", "property": "relaxed structure and formation energy", "method": {"name": "r²SCAN", "program": "our DFT code", "known_error": "On magnetic metals in our tests, it missed measured formation enthalpies by 0.08 eV per atom and volumes by 2% on average. Its competing phases and elements may have used any of our builds. Put on one zero, their energies agreed within 0.13 meV per atom in nine of ten, but about one magnetic run in fifty ended in another state."}, "notes": ["A learned potential took the relaxation's first steps, and DFT finished it. No distortion of lower symmetry was looked for, except any that an order of spins or orbitals brings, so the crystal may be unstable against one.", "The values with spin–orbit coupling rest on a further run, with no atom moved and the spins started along c. All the others leave it out. In our tests on six compounds, our DFT code and VASP differed by 0.01 eV per atom on average in the coupling's effect on the formation energy.", "The hull is built from a list of measured and predicted phases of these elements, in the same method. Most of those were relaxed by a learned potential and then loosely by DFT, which in a few left the potential's cell as it was.", "In our tests the cohesive energies of 22 transition metals missed by 0.4 eV per atom on average, and a compound carries its elements' errors in proportion.", "The states at the Fermi level are averaged over about 0.1 eV.", "A label such as Ir1 counts that element's sites, in the structure's order.", "The formation energy is relative to ferromagnetic fcc Ni, fcc Ir and diamond Si."], "caution": "Some of these results are doubtful; see the notes after them.", "values": {"formation_energy_eV_per_atom": -0.5, "energy_above_hull_meV_per_atom": 74, "cohesive_energy_eV_per_atom": 6.39, "band_gap_eV": 0.0, "states_at_fermi_level_per_eV_per_atom": 0.53, "unenhanced_sommerfeld_coefficient_mJ_per_K2_per_mol_of_atoms": 1.25, "density_g_per_cm3": 14.79, "volume_Å3_per_atom": 12.94, "magnetic_order": "antiferromagnetic", "kind_of_order_is_decided_in_this_method": false, "net_moment_μB_per_formula_unit": 0.0, "formation_energy_with_spin_orbit_eV_per_atom": -0.479, "band_gap_with_spin_orbit_eV": 0.0, "states_at_fermi_level_with_spin_orbit_per_eV_per_atom": 0.54, "dimensions_of_bonding": 3, "is_polar": true, "nearest_neighbours_Å": {"Ir–Si": 2.35, "Ni–Si": 2.46}, "neighbours": {"Ni": "5 Si (1 at 2.46, 2 at 2.47 and 2 at 2.76 Å), 6 Ir at 2.69 to 2.81 Å and 2 Ni at 2.74 Å", "Ir1": "5 Si (4 at 2.41 to 2.54 and 1 at 2.93 Å), 2 Ni at 2.76 and 2.81 Å and 6 Ir (2 at 2.76, 2 at 2.83 and 2 at 2.84 Å)", "Ir2": "5 Si (4 at 2.35 to 2.46 and 1 at 2.91 Å), 4 Ni (2 at 2.69 and 2 at 2.74 Å) and 4 Ir (1 at 2.80, 2 at 2.84 and 1 at 2.97 Å)", "Ir3": "5 Si (2 at 2.43, 1 at 2.48 and 2 at 2.86 Å) and 8 Ir at 2.76 to 2.97 Å", "Si1": "9 Ir (6 at 2.41 to 2.54 and 3 at 2.86 to 2.93 Å) and 1 Ni at 2.46 Å", "Si2": "6 Ir (5 at 2.35 to 2.48 and 1 at 2.91 Å) and 4 Ni (2 at 2.47 and 2 at 2.76 Å)"}, "shortest_distances_of_other_pairs_Å": {"Si–Si": 3.36}, "lowest_mixture_of_other_formulas": [{"formula": "NiIrSi", "space_group": "F-43m", "share_of_atoms": 0.5, "formation_energy_eV_per_atom": -0.581, "structure_is_from": "OQMD"}, {"formula": "Ir3Si2", "space_group": "P-3m1", "share_of_atoms": 0.417, "formation_energy_eV_per_atom": -0.68, "structure_is_by_analogy": true}, {"formula": "Ir", "share_of_atoms": 0.083}], "energy_above_that_mixture_meV_per_atom": 74}, "structure": {"cell": {"a": 3.917, "b": 7.467, "c": 5.309}, "sites": [["Ni", "2a", 0, 0.0446, 0], ["Ir", "2a", 0, 0.3128, 0.3708], ["Ir", "2b", 0.5, 0.169, 0.7002], ["Ir", "2b", 0.5, 0.4466, 0.0556], ["Si", "2a", 0, 0.3482, 0.822], ["Si", "2b", 0.5, 0.1434, 0.2472]], "relaxed_in": "r²SCAN", "before_relaxation": {"source": "a calculated one from the Alexandria database", "space_group": "Pmc2_1", "cell": {"a": 3.962, "b": 7.52, "c": 5.353}, "sites": [["Ni", "2a", 0, 0.0449, 0], ["Ir", "2a", 0, 0.3141, 0.3708], ["Ir", "2b", 0.5, 0.1685, 0.6976], ["Ir", "2b", 0.5, 0.4465, 0.0539], ["Si", "2a", 0, 0.3474, 0.8222], ["Si", "2b", 0.5, 0.1447, 0.2452]]}}, "notes_on_the_results": {"notes": ["Another structure of this formula, one from OQMD in space group P-4m2, lies 40 meV per atom below the crystal. That structure has a formation energy of −0.540 eV per atom and 14.2 Å³ per atom, and is listed with 6 atoms in its primitive cell. On its own mesh of k-points, that structure's gap is zero in r²SCAN.", "The magnetic order is undecided, since the lowest states are too close to rank with confidence. Only some starts reach its moments, and DFT often gives such a metal moments that the real one lacks, so this one's may not be real.", "Spin–orbit coupling takes its largest spin moment from 0.25 to 0.16 μB."]}, "run_times": {"relaxation_and_ground_state": ["The learned potential PET-OMat, first guess at the structure, which DFT may not use (12 atoms): 8 s on 4 vCPUs (AMD EPYC).", "Our DFT code, r²SCAN single point, 12 runs (12 atoms): from 23 s (270 k-points, light settings) to 72 s (560 k-points) on 4 vCPUs (Intel Xeon), summing to 8.0 min.", "Our DFT code, r²SCAN single point, 12 runs (spin-polarised): from 18 s (24 atoms, 120 k-points, light settings) to 90 s (24 atoms, 112 k-points, light settings) on 16 vCPUs, summing to 7.4 min.", "Our DFT code, r²SCAN relaxation (12 atoms, 240 k-points, 6 steps): 9 s on 16 vCPUs (AMD EPYC).", "Our DFT code, r²SCAN single point with band energies (24 atoms, 280 k-points, bands at 160 k-points, spin-polarised): 68 s on 16 vCPUs (AMD EPYC).", "Our DFT code, r²SCAN single point with density of states (24 atoms, 72 k-points, 576-point k-mesh for the density of states, spin-polarised): 1.8 min on 16 vCPUs (Intel Xeon).", "Our DFT code, r²SCAN+SOC single point with density of states (24 atoms, 72 k-points, 576-point k-mesh for the density of states): 4.2 min on 16 vCPUs (Intel Xeon).", "Together these used 4.5 vCPU-hours."]}}